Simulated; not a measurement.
{"material": "amorphous SiO₂/largely crystalline HfO₂ with an oxide layer of 50% Bi and 50% Ca", "family": "dipole layers between amorphous silica and largely crystalline hafnia", "design": {"dopant": "Ca", "codopant": "Bi", "share": 50}, "added_cations_1e14_per_cm2": {"Bi": 3.63, "Ca": 3.63}, "method": "Learned potentials made this structure. NEP89 quenched the two films, and PET-MAD relaxed them, and then, with every mass set to 25 u, melted the middle of the stack at 5000 K, held it at 3200 K for 4.5 ps, cooled it to 1400 K in 9 ps and then to 100 K, and relaxed it. r²SCAN at 500 eV (PAW, Γ point, dipole correction) then relaxed it for up to 12 steps, towards 0.12 eV/Å. Atoms tagged 0 stayed where the potentials put them, and those tagged 2 moved as one body. The undoped stacks' and crystalline oxides' values were calculated beforehand in the DFT code, with the same PAW files. A threshold shift is the vacuum step of a blank, which is the same stack with a layer of HfO₂, less this stack's.", "check_against_measurements": "This method missed its check: for six elements, differences between mean shifts were 0.32 V off, where 0.25 was allowed and predicting no change gives 0.44. That supports a large change's direction, and not its size. The other quantities are unchecked. No measured shift was compared for Bi. No measured shift was compared for Ca.", "limits": "There is no silicon channel, gate metal or fixed charge, and the layer was put at the interface by hand. The potentials have no explicit long-range electrostatics. PET-MAD's energies favour large dipoles more than r²SCAN's do, so it probably exaggerates differences between layers. The slab's free faces can set its gap. The melt's height is fixed by an assumed volume for each oxide, which the added thickness mostly repeats.", "note": "This is one small glass. Its step scatters from glass to glass by 0.6 to 1.2 V, depending on the layer, so only the mean of many is a prediction. A state's shares are as the DFT code divides it among the atoms, and another division would give other shares.", "zero_of_the_shifts": "The blank only adds HfO₂ to HfO₂, which should shift nothing, yet its vacuum step lies 0.26 ± 0.05 V from that of the stack with no layer, for an unknown cause. So the zero of these shifts is unsure by about that much, and those from the blank were mostly more negative than the measured ones.", "threshold_shift_of_all_cells_V": {"mean": -0.897, "standard_error": 0.081, "cells": 127, "mean_from_the_stack_with_no_layer": -0.626}, "r2SCAN": {"vacuum_step_hafnia_less_silica_eV": -1.034, "slab_gap_eV": 2.439, "highest_filled_state_shares": {"O": 0.93, "Si": 0.06, "Hf": 0.0, "Bi": 0.0, "Ca": 0.0}, "lowest_empty_state_shares": {"O": 0.42, "Si": 0.02, "Hf": 0.01, "Bi": 0.53, "Ca": 0.01}, "threshold_shift_V": 0.487, "largest_force_left_eV_per_angstrom": 0.048, "dopants": {"Bi": {"effective_coordination_number": 3.58, "oxygen_bond_angstrom": 2.183, "share_of_its_oxygens_on_Si": 0.38, "share_of_its_oxygens_on_Hf": 0.56}, "Ca": {"effective_coordination_number": 4.97, "oxygen_bond_angstrom": 2.352, "share_of_its_oxygens_on_Si": 0.28, "share_of_its_oxygens_on_Hf": 0.72}}, "Si_O_Si_bridges": 43, "oxygens_on_one_Si": 10, "O_O_bonds": 0}, "structure_from_the_learned_potentials": {"cell_angstrom": [10.5, 10.5, 29.0], "elements": "O O Si Si O O O O O Si O O O Si Si Si O O Si O Si O O Si O Si O Si O O O O O O O Si Si O Si O Si Si Si O O O Si Si O Si O O O O Si O O Si O O O O O O Si O O O O O Si O Hf O O O O Hf Hf Hf O O O O O Hf O Hf O Hf O O O O Hf Hf O O Hf O O O Hf Hf Hf O O O O Hf O O Hf O O Hf Hf O O O O O O O O Hf O Hf O O O O Hf O O O Hf Hf O Hf O O Hf O O Bi O O O O O Ca Bi Ca Bi O O Ca Ca O Bi O", "tags": "010111000101001111101011001110110110000000100001010000011011101101010011221212221111212121112222121211121222112221121122122111121112122122211212111111111111111111", "positions_angstrom": [[4.548, 9.423, 6.194], [9.955, 3.516, 9.188], [1.286, 8.733, 8.803], [0.668, 2.561, 9.657], [6.955, 7.767, 16.111], [3.646, 0.34, 10.337], [8.358, 1.677, 8.364], [8.595, 7.397, 7.657], [8.01, 4.345, 7.469], [4.274, 6.863, 10.149], [7.079, 8.586, 5.704], [0.475, 1.555, 10.926], [4.397, 6.359, 8.581], [4.321, 5.8, 7.084], [5.501, 8.413, 16.494], [3.36, 9.699, 11.472], [8.852, 8.499, 10.037], [7.37, 3.786, 10.155], [8.179, 4.775, 11.011], [0.946, 1.65, 8.346], [9.326, 7.287, 9.074], [2.76, 8.645, 8.115], [5.921, 1.265, 9.59], [3.975, 9.98, 14.373], [8.089, 6.135, 5.478], [7.242, 4.876, 6.125], [3.591, 3.876, 15.327], [4.362, 1.663, 9.684], [4.34, 9.752, 12.772], [6.336, 0.711, 5.222], [3.39, 8.202, 10.713], [3.532, 5.564, 10.779], [6.229, 2.314, 7.261], [1.942, 10.182, 12.233], [2.493, 4.178, 12.569], [0.662, 1.818, 6.735], [0.393, 9.435, 6.128], [3.767, 2.085, 8.196], [6.037, 2.273, 5.664], [2.039, 2.406, 6.159], [8.977, 3.139, 7.933], [6.831, 1.205, 8.262], [0.607, 10.498, 11.346], [0.237, 0.528, 5.829], [6.647, 10.227, 7.641], [4.456, 2.57, 5.523], [3.451, 2.866, 6.778], [8.998, 8.523, 11.664], [1.895, 8.942, 5.686], [3.069, 4.037, 11.068], [9.952, 2.892, 6.65], [6.951, 3.549, 5.152], [3.434, 4.455, 7.061], [9.718, 8.455, 5.535], [8.378, 7.651, 6.07], [4.159, 2.89, 10.747], [1.807, 3.659, 10.066], [3.227, 8.516, 6.541], [9.698, 9.99, 12.0], [9.543, 4.367, 11.892], [8.988, 1.747, 18.245], [3.613, 6.975, 6.214], [5.381, 6.914, 13.401], [5.74, 7.168, 10.721], [6.135, 9.835, 6.144], [9.099, 5.934, 9.959], [0.512, 7.299, 8.98], [7.518, 8.324, 12.333], [0.296, 9.447, 7.741], [5.799, 5.492, 6.518], [6.424, 7.013, 12.219], [1.056, 9.595, 10.095], [1.509, 0.071, 22.318], [5.344, 8.825, 21.839], [9.214, 0.071, 19.991], [0.141, 0.074, 23.791], [8.543, 3.343, 16.343], [9.346, 1.82, 23.418], [1.508, 7.071, 22.317], [9.346, 8.819, 23.421], [0.594, 3.22, 15.47], [1.134, 5.149, 18.097], [6.032, 7.094, 20.031], [1.724, 6.807, 16.083], [5.389, 7.074, 23.797], [10.287, 5.416, 19.693], [8.201, 0.07, 23.846], [5.258, 5.152, 19.702], [2.621, 1.821, 22.034], [2.49, 3.632, 18.629], [3.908, 1.044, 14.785], [2.702, 9.083, 14.803], [0.142, 7.073, 23.792], [8.201, 3.571, 23.845], [4.093, 8.819, 23.422], [6.758, 7.071, 22.323], [9.244, 3.609, 19.867], [0.094, 5.326, 21.834], [2.372, 6.937, 18.024], [7.869, 1.821, 22.035], [5.915, 9.252, 17.893], [6.506, 0.067, 20.121], [9.962, 1.825, 16.411], [1.508, 3.571, 22.317], [5.094, 8.971, 19.788], [8.2, 7.07, 23.848], [5.389, 0.072, 23.796], [7.87, 5.322, 22.034], [9.176, 7.073, 20.024], [5.166, 1.91, 19.676], [7.872, 8.82, 22.035], [5.39, 3.572, 23.797], [4.093, 5.32, 23.423], [3.741, 2.116, 18.003], [3.973, 3.527, 20.07], [4.094, 1.819, 23.424], [7.781, 0.102, 18.403], [9.739, 7.897, 15.324], [0.094, 8.825, 21.834], [5.343, 5.325, 21.84], [1.255, 7.027, 19.988], [0.141, 3.572, 23.79], [2.948, 3.572, 23.845], [6.36, 4.976, 18.058], [6.438, 1.905, 18.081], [10.329, 1.831, 19.783], [6.537, 3.543, 20.191], [6.758, 0.07, 22.324], [0.974, 2.048, 18.033], [0.971, 8.666, 17.848], [1.28, 3.51, 20.214], [2.949, 0.07, 23.846], [0.942, 8.763, 15.785], [0.094, 1.826, 21.832], [2.622, 8.821, 22.031], [1.233, 0.089, 20.066], [9.345, 5.32, 23.419], [6.757, 3.571, 22.323], [5.342, 1.826, 21.839], [7.892, 3.643, 18.241], [3.614, 5.416, 18.528], [2.948, 7.07, 23.844], [10.214, 8.751, 19.646], [2.621, 5.321, 22.033], [5.266, 9.49, 15.288], [0.447, 5.763, 11.372], [0.404, 0.198, 15.658], [8.773, 8.902, 18.197], [7.4, 5.732, 12.077], [9.052, 5.36, 18.02], [4.308, 7.375, 16.698], [7.618, 7.011, 18.244], [8.092, 9.176, 14.944], [5.098, 2.39, 16.195], [2.297, 2.658, 14.229], [8.211, 0.339, 16.314], [10.041, 7.443, 12.252], [10.285, 5.274, 16.111], [3.778, 6.154, 14.779], [4.0, 0.248, 19.889], [2.517, 0.073, 18.358], [3.4, 8.418, 18.994]]}, "structure_after_r2SCAN": {"cell_angstrom": [10.5, 10.5, 29.0], "elements": "O O Si Si O O O O O Si O O O Si Si Si O O Si O Si O O Si O Si O Si O O O O O O O Si Si O Si O Si Si Si O O O Si Si O Si O O O O Si O O Si O O O O O O Si O O O O O Si O Hf O O O O Hf Hf Hf O O O O O Hf O Hf O Hf O O O O Hf Hf O O Hf O O O Hf Hf Hf O O O O Hf O O Hf O O Hf Hf O O O O O O O O Hf O Hf O O O O Hf O O O Hf Hf O Hf O O Hf O O Bi O O O O O Ca Bi Ca Bi O O Ca Ca O Bi O", "tags": "010111000101001111101011001110110110000000100001010000011011101101010011221212221111212121112222121211121222112221121122122111121112122122211212111111111111111111", "positions_angstrom": [[4.548, 9.423, 6.194], [9.977, 3.506, 9.181], [1.286, 8.733, 8.803], [0.701, 2.574, 9.664], [7.493, 7.076, 15.706], [3.675, 0.288, 10.296], [8.358, 1.677, 8.364], [8.595, 7.397, 7.657], [8.01, 4.345, 7.469], [4.306, 6.832, 10.137], [7.079, 8.586, 5.704], [0.599, 1.558, 10.938], [4.397, 6.359, 8.581], [4.321, 5.8, 7.084], [6.074, 7.747, 16.149], [3.432, 9.618, 11.414], [8.861, 8.542, 9.96], [7.414, 3.774, 10.172], [8.24, 4.782, 10.981], [0.946, 1.65, 8.346], [9.339, 7.289, 9.06], [2.76, 8.645, 8.115], [5.931, 1.266, 9.592], [4.331, 9.341, 14.243], [8.089, 6.135, 5.478], [7.242, 4.876, 6.125], [4.326, 3.164, 15.073], [4.366, 1.636, 9.671], [4.528, 9.58, 12.611], [6.336, 0.711, 5.222], [3.384, 8.138, 10.653], [3.596, 5.532, 10.792], [6.229, 2.314, 7.261], [2.035, 10.108, 12.218], [2.669, 4.126, 12.659], [0.662, 1.818, 6.735], [0.393, 9.435, 6.128], [3.767, 2.085, 8.196], [6.037, 2.273, 5.664], [2.039, 2.406, 6.159], [8.977, 3.139, 7.933], [6.831, 1.205, 8.262], [0.695, 10.497, 11.351], [0.237, 0.528, 5.829], [6.647, 10.227, 7.641], [4.456, 2.57, 5.523], [3.451, 2.866, 6.778], [9.003, 8.613, 11.576], [1.895, 8.942, 5.686], [3.106, 4.023, 11.112], [9.952, 2.892, 6.65], [6.951, 3.549, 5.152], [3.434, 4.455, 7.061], [9.718, 8.455, 5.535], [8.378, 7.651, 6.07], [4.149, 2.837, 10.753], [1.81, 3.698, 10.121], [3.227, 8.516, 6.541], [9.745, 10.045, 11.949], [9.602, 4.37, 11.863], [9.705, 0.915, 17.948], [3.613, 6.975, 6.214], [5.454, 6.865, 13.266], [5.794, 7.177, 10.626], [6.135, 9.835, 6.144], [9.143, 5.935, 9.937], [0.512, 7.299, 8.98], [7.521, 8.401, 12.225], [0.296, 9.447, 7.741], [5.799, 5.492, 6.518], [6.498, 7.051, 12.11], [1.087, 9.599, 10.086], [2.246, -0.748, 22.011], [6.08, 8.006, 21.532], [9.919, -0.752, 19.701], [0.877, -0.745, 23.484], [9.334, 2.531, 16.056], [10.083, 1.001, 23.111], [2.245, 6.252, 22.01], [10.083, 8.0, 23.114], [1.34, 2.298, 15.099], [1.843, 4.313, 17.817], [6.776, 6.283, 19.698], [2.366, 5.953, 15.846], [6.126, 6.255, 23.49], [10.984, 4.606, 19.392], [8.937, -0.749, 23.54], [6.0, 4.349, 19.389], [3.357, 1.002, 21.727], [3.222, 2.832, 18.349], [4.056, 0.307, 14.895], [3.156, 8.267, 14.49], [0.878, 6.254, 23.484], [8.937, 2.752, 23.538], [4.83, 8.0, 23.115], [7.494, 6.252, 22.016], [9.972, 2.786, 19.558], [0.83, 4.507, 21.527], [3.089, 6.123, 17.779], [8.605, 1.002, 21.728], [6.564, 8.493, 17.583], [7.217, -0.742, 19.826], [10.657, 0.981, 16.105], [2.245, 2.752, 22.01], [5.814, 8.149, 19.491], [8.937, 6.251, 23.541], [6.126, -0.746, 23.489], [8.606, 4.503, 21.727], [9.872, 6.27, 19.694], [5.878, 1.104, 19.393], [8.608, 8.001, 21.728], [6.126, 2.754, 23.49], [4.829, 4.501, 23.116], [4.449, 1.295, 17.754], [4.704, 2.736, 19.785], [4.83, 1.0, 23.117], [8.457, -0.696, 18.103], [10.366, 6.859, 15.152], [0.831, 8.006, 21.528], [6.079, 4.506, 21.533], [1.969, 6.188, 19.707], [0.877, 2.753, 23.482], [3.685, 2.752, 23.538], [7.078, 4.15, 17.74], [7.136, 1.123, 17.79], [11.058, 0.997, 19.474], [7.274, 2.737, 19.885], [7.495, -0.749, 22.017], [1.688, 1.2, 17.699], [1.669, 7.842, 17.609], [2.013, 2.661, 19.91], [3.685, -0.749, 23.539], [1.511, 7.845, 15.588], [0.83, 1.006, 21.525], [3.359, 8.002, 21.724], [1.959, -0.715, 19.754], [10.082, 4.502, 23.112], [7.494, 2.752, 22.016], [6.079, 1.007, 21.532], [8.618, 2.82, 17.95], [4.344, 4.615, 18.238], [3.684, 6.251, 23.537], [10.899, 7.946, 19.355], [3.358, 4.502, 21.726], [5.703, 8.954, 15.094], [0.479, 5.799, 11.377], [0.743, -0.807, 15.357], [9.475, 8.113, 17.844], [7.508, 5.798, 12.019], [9.748, 4.551, 17.721], [4.884, 6.707, 16.401], [8.308, 6.212, 17.817], [8.898, 8.406, 14.745], [5.728, 1.529, 15.917], [3.037, 2.073, 13.874], [8.716, -0.402, 16.045], [10.041, 7.52, 12.165], [10.969, 4.407, 15.819], [4.196, 5.484, 14.474], [4.715, -0.567, 19.603], [3.262, -0.736, 18.056], [4.102, 7.58, 18.784]]}, "run_times": ["melt and quench of 2 cells with the learned potential PET-MAD, 64 runs (162 atoms): 3,067 to 6,773 s each on 4 vCPUs (AMD EPYC, Intel Xeon).", "r²SCAN relaxation, 128 runs (162 atoms): 112 to 903 s each on 16 vCPUs (AMD EPYC, Intel Xeon).", "HSE06 single point, 4 runs (162 atoms): 463 to 796 s each on 16 vCPUs (AMD EPYC)."]}